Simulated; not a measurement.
{"material": "Pd(111) on TaN(10−10) (tungsten carbide structure)", "family": "metal films on ceramics with which they would react", "design": {"metal": "Pd(111)", "substrate": "theta-TaN(10-10)"}, "interface": "Pd(111) on TaN(10−10) (tungsten carbide structure)", "metal_structure": "fcc", "model": "A clean film on a clean face, at 0 K. It is strained to a common cell with at least six of its atoms to a layer, and never to a smaller one or a multiple of that, even where the two lattices match, so it usually meets the face at many different sites. The work of adhesion is the work to part them, or twice the metal's surface energy if that is less. The contact angle follows from it by the Young–Dupré equation.", "method": "r²SCAN+rVV10 with PAW at 450 eV, in the DFT code. The learned potential PET-MAD searched for the face's reconstruction and the film's placing, and DFT relaxed the lowest that it found, with the ceramic's lower half held and the film's outer layers rigid. There is no dipole correction. Each material's crystal and surface energy, and an insulator's band edges, were calculated once beforehand, and aren't among this design's timed runs.", "check_against_measurements": {"summary": "This method failed its check. On 45 pairs that would react, changes in the work of adhesion were 1.3 J/m² from those of liquid drops, mostly read at second hand, where 0.45 was allowed and predicting none gives 0.94. Under half of the large changes had the right sign. The drops' works were divided by 0.78, for temperature. A real drop lies on the products of its reaction, while this film lies on the unreacted crystal. The angle was not scored, and the height and any barrier are unchecked.", "properties": {}}, "work_of_adhesion_J_per_m2": 2.53, "work_to_part_J_per_m2": 2.53, "work_to_part_before_sides_relax_J_per_m2": 2.67, "work_to_part_by_PET_MAD_J_per_m2": 1.56, "given_back_as_sides_relax_J_per_m2": {"film": 0.11, "ceramic": 0.03}, "contact_angle_degrees": 70, "metal_surface_energy_J_per_m2": 1.89, "ceramic_surface_energy_mean_of_both_faces_J_per_m2": 2.44, "first_layer_above_highest_ceramic_atom_angstrom": 1.98, "first_layer_to_nearest_ceramic_atom": {"Pd–Ta": {"least_angstrom": 2.74, "mean_angstrom": 2.91, "film_atoms": 14, "film_atoms_near_the_least": 12, "near_means_within_angstrom": 0.35}, "Pd–N": {"least_angstrom": 2.05, "mean_angstrom": 2.27, "film_atoms": 14, "film_atoms_near_the_least": 11, "near_means_within_angstrom": 0.35}}, "in_the_top_angstrom_of_a_cell_of_the_bare_face": "1 N and 1 Ta", "area_angstrom2": 92.8, "film_principal_strains": [0.0529, -0.0398], "angle_as_laid_between_film_shortest_in_plane_bond_and_face_shortest_repeat_degrees": 21.4, "k_mesh": [3, 3, 1], "crystals": ["TaN is indexed in P-6m2, with a = 2.930 Å, c = 2.880 Å, as DFT relaxed it. It started from the Crystallography Open Database's entry 1538016, which PET-MAD relaxed first."], "structure_relaxed_by_PET_MAD": {"cell_angstrom": [[-8.789, 2.88, 0.0], [-5.86, -8.64, 0.0], [0.0, 0.0, 28.384]], "elements": ["Ta", "Ta", "Ta", "Ta", "Ta", "Ta", "Ta", "Ta", "Ta", "Ta", "Ta", "N", "N", "N", "N", "N", "N", "N", "N", "N", "N", "N", "Ta", "Ta", "Ta", "Ta", "Ta", "Ta", "Ta", "Ta", "Ta", "Ta", "Ta", "N", "N", "N", "N", "N", "N", "N", "N", "N", "N", "N", "Ta", "Ta", "Ta", "Ta", "Ta", "Ta", "Ta", "Ta", "Ta", "Ta", "Ta", "N", "N", "N", "N", "N", "N", "N", "N", "N", "N", "N", "Ta", "Ta", "Ta", "Ta", "Ta", "Ta", "Ta", "Ta", "Ta", "Ta", "Ta", "N", "N", "N", "N", "N", "N", "N", "N", "N", "N", "N", "Pd", "Pd", "Pd", "Pd", "Pd", "Pd", "Pd", "Pd", "Pd", "Pd", "Pd", "Pd", "Pd", "Pd", "Pd", "Pd", "Pd", "Pd", "Pd", "Pd", "Pd", "Pd", "Pd", "Pd", "Pd", "Pd", "Pd", "Pd", "Pd", "Pd", "Pd", "Pd", "Pd", "Pd", "Pd", "Pd", "Pd", "Pd", "Pd", "Pd", "Pd", "Pd", "Pd", "Pd", "Pd", "Pd", "Pd", "Pd", "Pd", "Pd", "Pd", "Pd", "Pd", "Pd", "Pd", "Pd"], "positions_angstrom": [[-7.348, -7.217, 5.958], [-4.418, 1.423, 5.958], [-7.348, 1.423, 5.958], [-4.418, -4.337, 5.958], [-7.348, -4.337, 5.958], [-10.278, -4.337, 5.958], [-13.208, -4.337, 5.958], [-1.488, -1.457, 5.958], [-4.418, -1.457, 5.958], [-7.348, -1.457, 5.958], [-10.278, -1.457, 5.958], [-5.885, -5.778, 5.5], [-8.814, -5.778, 5.5], [-11.744, -5.778, 5.5], [-2.955, -2.898, 5.5], [-5.885, -2.898, 5.5], [-8.814, -2.898, 5.5], [-11.744, -2.898, 5.5], [-0.025, -0.018, 5.5], [-2.955, -0.018, 5.5], [-5.885, -0.018, 5.5], [-8.814, -0.018, 5.5], [-5.859, -5.761, 8.303], [-8.789, -5.761, 8.303], [-11.719, -5.761, 8.303], [-2.93, -2.881, 8.303], [-5.859, -2.881, 8.303], [-8.789, -2.881, 8.303], [-11.719, -2.881, 8.303], [-8.789, 2.879, 8.303], [-2.93, -0.001, 8.303], [-5.859, -0.001, 8.303], [-8.789, -0.001, 8.303], [-7.324, -4.32, 9.175], [-10.254, -4.32, 9.175], [-13.184, -4.32, 9.175], [-4.395, -1.44, 9.175], [-7.324, -1.44, 9.175], [-10.254, -1.44, 9.175], [-4.395, -4.32, 9.175], [-7.324, -7.2, 9.175], [-4.395, 1.44, 9.175], [-7.324, 1.44, 9.175], [-1.465, -1.44, 9.175], [-7.325, -5.757, 10.857], [-10.254, -5.757, 10.861], [-13.183, -5.757, 10.86], [-4.39, -2.882, 10.855], [-7.324, -2.88, 10.868], [-10.252, -2.879, 10.879], [-4.392, -5.758, 10.866], [-1.463, 0.001, 10.854], [-4.394, -0.001, 10.855], [-7.325, -0.002, 10.868], [-10.248, -0.002, 10.864], [-5.858, -4.322, 11.688], [-8.792, -4.324, 11.706], [-11.72, -4.316, 11.718], [-2.919, -1.446, 11.685], [-5.854, -1.449, 11.699], [-8.782, -1.44, 11.726], [-2.92, -4.318, 11.7], [-5.863, -7.194, 11.696], [-8.794, -7.201, 11.689], [-5.86, 1.441, 11.697], [-8.78, 1.441, 11.699], [-5.878, -5.757, 13.441], [-8.805, -5.771, 13.447], [-11.726, -5.758, 13.456], [-2.911, -2.872, 13.432], [-5.844, -2.879, 13.443], [-8.785, -2.872, 13.518], [-11.72, -2.888, 13.509], [-8.792, 2.894, 13.436], [-2.932, -0.002, 13.423], [-5.855, -0.004, 13.447], [-8.768, 0.01, 13.49], [-7.33, -4.334, 14.077], [-10.244, -4.359, 14.125], [-13.234, -4.29, 14.111], [-4.351, -1.451, 14.056], [-7.276, -1.454, 14.132], [-10.262, -1.401, 14.118], [-4.392, -4.312, 14.062], [-7.368, -7.205, 14.07], [-4.428, 1.397, 14.086], [-7.308, 1.482, 14.105], [-1.432, -1.41, 14.068], [-7.237, -4.719, 16.116], [-10.004, -5.229, 16.067], [-10.847, -7.914, 16.057], [-6.338, -2.04, 16.088], [-11.658, -3.245, 16.252], [-12.793, -6.212, 16.063], [-13.849, -8.71, 16.243], [-8.947, -2.72, 16.253], [-14.194, -3.978, 16.055], [-15.6, -6.74, 16.068], [-10.657, -0.747, 16.096], [-8.115, -7.325, 16.038], [-18.303, -7.276, 16.03], [-13.379, -1.254, 16.115], [-6.061, -3.623, 18.376], [-8.8, -4.302, 18.436], [-9.797, -6.894, 18.345], [-10.904, -9.592, 18.357], [-10.49, -2.225, 18.47], [-11.596, -4.948, 18.364], [-12.556, -7.574, 18.412], [-7.763, -1.598, 18.463], [-13.215, -2.832, 18.431], [-14.305, -5.565, 18.342], [-15.336, -8.184, 18.421], [-15.866, -3.435, 18.356], [-17.012, -6.115, 18.346], [-12.153, -0.138, 18.355], [-4.927, -2.57, 20.637], [-7.648, -3.187, 20.637], [-8.694, -5.861, 20.637], [-9.74, -8.535, 20.637], [-9.322, -1.13, 20.637], [-10.368, -3.804, 20.637], [-11.415, -6.478, 20.637], [-12.461, -9.152, 20.637], [-12.042, -1.747, 20.637], [-13.089, -4.421, 20.637], [-14.135, -7.095, 20.637], [-14.763, -2.364, 20.637], [-15.809, -5.038, 20.637], [-16.856, -7.712, 20.637], [-7.438, -4.764, 22.884], [-10.159, -5.381, 22.884], [-11.205, -8.055, 22.884], [-6.392, -2.09, 22.884], [-11.833, -3.324, 22.884], [-12.88, -5.998, 22.884], [-13.926, -8.672, 22.884], [-9.113, -2.707, 22.884], [-14.554, -3.941, 22.884], [-15.6, -6.615, 22.884], [-10.787, -0.65, 22.884], [-8.485, -7.438, 22.884], [-18.321, -7.232, 22.884], [-13.507, -1.267, 22.884]]}, "structure_relaxed_by_DFT": {"cell_angstrom": [[-8.789, 2.88, 0.0], [-5.86, -8.64, 0.0], [0.0, 0.0, 28.384]], "elements": ["Ta", "Ta", "Ta", "Ta", "Ta", "Ta", "Ta", "Ta", "Ta", "Ta", "Ta", "N", "N", "N", "N", "N", "N", "N", "N", "N", "N", "N", "Ta", "Ta", "Ta", "Ta", "Ta", "Ta", "Ta", "Ta", "Ta", "Ta", "Ta", "N", "N", "N", "N", "N", "N", "N", "N", "N", "N", "N", "Ta", "Ta", "Ta", "Ta", "Ta", "Ta", "Ta", "Ta", "Ta", "Ta", "Ta", "N", "N", "N", "N", "N", "N", "N", "N", "N", "N", "N", "Ta", "Ta", "Ta", "Ta", "Ta", "Ta", "Ta", "Ta", "Ta", "Ta", "Ta", "N", "N", "N", "N", "N", "N", "N", "N", "N", "N", "N", "Pd", "Pd", "Pd", "Pd", "Pd", "Pd", "Pd", "Pd", "Pd", "Pd", "Pd", "Pd", "Pd", "Pd", "Pd", "Pd", "Pd", "Pd", "Pd", "Pd", "Pd", "Pd", "Pd", "Pd", "Pd", "Pd", "Pd", "Pd", "Pd", "Pd", "Pd", "Pd", "Pd", "Pd", "Pd", "Pd", "Pd", "Pd", "Pd", "Pd", "Pd", "Pd", "Pd", "Pd", "Pd", "Pd", "Pd", "Pd", "Pd", "Pd", "Pd", "Pd", "Pd", "Pd", "Pd", "Pd"], "positions_angstrom": [[-7.348, -7.217, 5.958], [-4.418, 1.423, 5.958], [-7.348, 1.423, 5.958], [-4.418, -4.337, 5.958], [-7.348, -4.337, 5.958], [-10.278, -4.337, 5.958], [-13.208, -4.337, 5.958], [-1.488, -1.457, 5.958], [-4.418, -1.457, 5.958], [-7.348, -1.457, 5.958], [-10.278, -1.457, 5.958], [-5.885, -5.778, 5.5], [-8.814, -5.778, 5.5], [-11.744, -5.778, 5.5], [-2.955, -2.898, 5.5], [-5.885, -2.898, 5.5], [-8.814, -2.898, 5.5], [-11.744, -2.898, 5.5], [-0.025, -0.018, 5.5], [-2.955, -0.018, 5.5], [-5.885, -0.018, 5.5], [-8.814, -0.018, 5.5], [-5.859, -5.761, 8.303], [-8.789, -5.761, 8.303], [-11.719, -5.761, 8.303], [-2.93, -2.881, 8.303], [-5.859, -2.881, 8.303], [-8.789, -2.881, 8.303], [-11.719, -2.881, 8.303], [-8.789, 2.879, 8.303], [-2.93, -0.001, 8.303], [-5.859, -0.001, 8.303], [-8.789, -0.001, 8.303], [-7.324, -4.32, 9.175], [-10.254, -4.32, 9.175], [-13.184, -4.32, 9.175], [-4.395, -1.44, 9.175], [-7.324, -1.44, 9.175], [-10.254, -1.44, 9.175], [-4.395, -4.32, 9.175], [-7.324, -7.2, 9.175], [-4.395, 1.44, 9.175], [-7.324, 1.44, 9.175], [-1.465, -1.44, 9.175], [-7.326, -5.759, 10.855], [-10.254, -5.759, 10.859], [-13.182, -5.757, 10.858], [-4.39, -2.88, 10.853], [-7.326, -2.88, 10.864], [-10.252, -2.878, 10.874], [-4.39, -5.758, 10.863], [-1.462, 0.001, 10.853], [-4.394, -0.0, 10.853], [-7.325, 0.001, 10.862], [-10.248, 0.001, 10.861], [-5.859, -4.319, 11.69], [-8.793, -4.324, 11.71], [-11.718, -4.317, 11.719], [-2.92, -1.44, 11.69], [-5.856, -1.445, 11.699], [-8.784, -1.437, 11.724], [-2.922, -4.315, 11.705], [-5.862, -7.194, 11.7], [-8.795, -7.201, 11.695], [-5.861, 1.442, 11.701], [-8.782, 1.445, 11.704], [-5.864, -5.756, 13.417], [-8.796, -5.767, 13.427], [-11.721, -5.758, 13.432], [-2.915, -2.875, 13.416], [-5.853, -2.878, 13.416], [-8.785, -2.875, 13.481], [-11.714, -2.882, 13.473], [-8.785, 2.892, 13.424], [-2.931, -0.002, 13.408], [-5.861, -0.004, 13.426], [-8.771, 0.009, 13.457], [-7.322, -4.336, 14.038], [-10.246, -4.353, 14.086], [-13.218, -4.294, 14.073], [-4.36, -1.448, 14.024], [-7.284, -1.447, 14.082], [-10.256, -1.407, 14.077], [-4.397, -4.308, 14.028], [-7.359, -7.205, 14.04], [-4.426, 1.4, 14.047], [-7.309, 1.474, 14.063], [-1.433, -1.409, 14.036], [-7.227, -4.717, 16.06], [-9.97, -5.226, 16.026], [-10.85, -7.906, 16.009], [-6.33, -2.023, 16.046], [-11.656, -3.242, 16.196], [-12.757, -6.161, 16.022], [-13.845, -8.663, 16.168], [-8.924, -2.694, 16.211], [-14.207, -3.948, 16.015], [-15.597, -6.707, 16.019], [-10.662, -0.73, 16.04], [-8.125, -7.324, 15.996], [-18.301, -7.262, 15.99], [-13.378, -1.241, 16.061], [-6.075, -3.621, 18.309], [-8.81, -4.301, 18.373], [-9.798, -6.891, 18.278], [-10.904, -9.592, 18.298], [-10.494, -2.226, 18.402], [-11.606, -4.956, 18.3], [-12.553, -7.575, 18.345], [-7.758, -1.582, 18.393], [-13.224, -2.833, 18.367], [-14.316, -5.578, 18.276], [-15.335, -8.197, 18.354], [-15.866, -3.437, 18.288], [-17.02, -6.126, 18.281], [-12.152, -0.147, 18.287], [-4.95, -2.596, 20.556], [-7.67, -3.213, 20.556], [-8.717, -5.888, 20.556], [-9.763, -8.562, 20.556], [-9.344, -1.156, 20.556], [-10.391, -3.83, 20.556], [-11.437, -6.505, 20.556], [-12.484, -9.179, 20.556], [-12.065, -1.773, 20.556], [-13.111, -4.448, 20.556], [-14.158, -7.122, 20.556], [-14.786, -2.39, 20.556], [-15.832, -5.065, 20.556], [-16.878, -7.739, 20.556], [-7.461, -4.79, 22.803], [-10.182, -5.408, 22.803], [-11.228, -8.082, 22.803], [-6.415, -2.116, 22.803], [-11.856, -3.35, 22.803], [-12.902, -6.025, 22.803], [-13.948, -8.699, 22.803], [-9.135, -2.733, 22.803], [-14.576, -3.968, 22.803], [-15.623, -6.642, 22.803], [-10.809, -0.676, 22.803], [-8.507, -7.465, 22.803], [-18.343, -7.259, 22.803], [-13.53, -1.293, 22.803]]}, "notes_on_the_results": {"warnings": ["By PET-MAD's energies of known phases, these two would react, by 0.05 eV an atom. This is their contact before any new phase has grown."]}, "run_times": ["search of a film's placings with PET-MAD (144 atoms): 70 s on 16 vCPUs (Intel Xeon).", "r²SCAN+rVV10 relaxation of a slab, 5 runs (56 to 144 atoms): 50 to 445 s each on 16 vCPUs (AMD EPYC)."]}